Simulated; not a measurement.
{"material": "amorphous Hf₀.₅Sr₀.₅O₁.₂₉N₀.₁₄ on GaN", "family": "amorphous insulators on GaN and silicon carbide", "design": {"channel": "GaN", "host": "Hf", "guest": "Sr", "share": 0.5, "nitrogen": 0.1}, "what": "one periodic stack of amorphous Hf₀.₅Sr₀.₅O₁.₂₉N₀.₁₄ and GaN(0001), with two interfaces", "formula": "Ga120Hf22Sr22H18N128O63", "method": "Quenched from the melt with the learned potential PET-MAD, and partly relaxed in r²SCAN with the channel's inner planes held. The barriers use this stack's line-up, HSE06 edges for the channel, and dielectric-dependent PBE0 edges for the vibrating glass. The channel is two mirrored halves, whose backs are capped with hydrogen and face each other across a gap.", "check_against_measurements": {"summary": "Barriers for holes were compared with 18 photoemission values from three groups, mostly of simple oxides on GaN. A change of insulator within one group's values was 0.63 eV off, against 1.03 eV for predicting no change, but among the metal oxides alone it was hardly better than predicting no change. Barriers for electrons failed the same check (1.6 eV off, no better than no change), and oxynitrides, the interface's own dipole and the other properties are unchecked.", "properties": {"barrier for holes": {"bar": "missed, with an error in a change of 0.63 eV, where 0.5 was allowed and predicting no change gives 1.03", "least_change_taken_as_resolved": "0.65 eV"}}, "failed": {"barrier for electrons": "an error in a change of 1.63 eV, against a bar of 0.50 and 1.60 for predicting no change"}}, "known_limit": "Against 12 measured cases on GaN and SiC, ten of this method's conduction edges were within about 0.8 eV, as often high as low. MgO's was about 3 eV too low, and that of an oxide of Al and Ti 1.5 eV too high. So a change in the barrier for electrons between insulators was no better than predicting none.", "caveats": ["By our own rule, a cell is partly crystallised if its cations' strongest Bragg peak is over half a perfect crystal's. Glassy ones have 0.15 to 0.4 of it, and some lie between.", "The hybrid's gaps of these glasses can miss those of real films by about 2 eV either way. Silica's is 9.9 eV against a measured 8.9 (Afanas'ev and Stesmans, 2000), and MgO's barriers on GaN are 2.3 eV for holes and 0.1 for electrons, against a measured 1.2 and 2.8 (Supardan and colleagues, 2019)."], "against_photoemission": "This very pair wasn't compared. In the check's HfO₂ on GaN, the barrier for holes is 0.31 eV above the median of 2 series of measurements (whose values span 1.3 eV). Nitrogen moves the valence edge, and this design may miss by another amount.", "quench_ps": 13.8, "partly_crystallised": false, "strongest_bragg_peak_of_the_cations": 0.391, "barriers_ev": {"electrons": 1.696, "holes": -0.126}, "r2scan_gap_at_one_k_point_ev": 1.325, "largest_force_left_ev_angstrom": 0.114, "structure_from_learned_potential": {"lattice_angstrom": [[9.567, 5.524, 0.0], [-9.567, 5.524, 0.0], [0.0, 0.0, 48.538]], "sites_fractional": [["Ga", 0.9995, 0.5056, 0.5762], ["Ga", 0.1657, 0.8365, 0.5799], ["Ga", 0.9987, 0.0072, 0.5797], ["Ga", 0.1698, 0.3366, 0.5651], ["Ga", 0.326, 0.669, 0.5802], ["Ga", 0.3352, 0.1803, 0.5825], ["Ga", 0.5059, 0.5057, 0.5796], ["Ga", 0.6607, 0.8349, 0.5795], ["Ga", 0.4977, 0.0041, 0.5704], ["Ga", 0.6657, 0.3407, 0.5779], ["Ga", 0.8342, 0.6767, 0.5789], ["Ga", 0.8357, 0.1731, 0.5799], ["N", 0.1665, 0.6716, 0.5645], ["N", 0.3315, 0.0083, 0.5661], ["N", 0.1676, 0.1679, 0.5635], ["N", 0.3376, 0.5079, 0.5653], ["N", 0.4925, 0.8331, 0.5647], ["N", 0.5007, 0.3393, 0.5649], ["N", 0.6662, 0.6731, 0.5648], ["N", 0.8281, 0.0034, 0.566], ["N", 0.6682, 0.172, 0.5653], ["N", 0.8327, 0.5071, 0.5648], ["N", 0.0032, 0.8421, 0.5656], ["N", 0.9998, 0.3365, 0.5635], ["Ga", 0.1674, 0.668, 0.5246], ["Ga", 0.3304, 0.0009, 0.5247], ["Ga", 0.1667, 0.1619, 0.5235], ["Ga", 0.3389, 0.5055, 0.5237], ["Ga", 0.4997, 0.8317, 0.524], ["Ga", 0.4994, 0.3337, 0.5251], ["Ga", 0.6673, 0.6676, 0.525], ["Ga", 0.8327, 0.0, 0.5255], ["Ga", 0.6688, 0.1692, 0.524], ["Ga", 0.8327, 0.5017, 0.5246], ["Ga", 0.0001, 0.834, 0.5253], ["Ga", 0.9962, 0.3333, 0.5229], ["N", 0.0, 0.5, 0.5114], ["N", 0.1667, 0.8333, 0.5114], ["N", 0.0, 0.0, 0.5114], ["N", 0.1667, 0.3333, 0.5114], ["N", 0.3333, 0.6667, 0.5114], ["N", 0.3333, 0.1667, 0.5114], ["N", 0.5, 0.5, 0.5114], ["N", 0.6667, 0.8333, 0.5114], ["N", 0.5, 0.0, 0.5114], ["N", 0.6667, 0.3333, 0.5114], ["N", 0.8333, 0.6667, 0.5114], ["N", 0.8333, 0.1667, 0.5114], ["Ga", 0.0, 0.5, 0.471], ["Ga", 0.1667, 0.8333, 0.471], ["Ga", 0.0, 0.0, 0.471], ["Ga", 0.1667, 0.3333, 0.471], ["Ga", 0.3333, 0.6667, 0.471], ["Ga", 0.3333, 0.1667, 0.471], ["Ga", 0.5, 0.5, 0.471], ["Ga", 0.6667, 0.8333, 0.471], ["Ga", 0.5, 0.0, 0.471], ["Ga", 0.6667, 0.3333, 0.471], ["Ga", 0.8333, 0.6667, 0.471], ["Ga", 0.8333, 0.1667, 0.471], ["N", 0.1667, 0.6667, 0.4578], ["N", 0.3333, 1.0, 0.4578], ["N", 0.1667, 0.1667, 0.4578], ["N", 0.3333, 0.5, 0.4578], ["N", 0.5, 0.8333, 0.4578], ["N", 0.5, 0.3333, 0.4578], ["N", 0.6667, 0.6667, 0.4578], ["N", 0.8333, 1.0, 0.4578], ["N", 0.6667, 0.1667, 0.4578], ["N", 0.8333, 0.5, 0.4578], ["N", 0.0, 0.8333, 0.4578], ["N", 1.0, 0.3333, 0.4578], ["Ga", 0.1667, 0.6667, 0.4175], ["Ga", 0.3333, 1.0, 0.4175], ["Ga", 0.1667, 0.1667, 0.4175], ["Ga", 0.3333, 0.5, 0.4175], ["Ga", 0.5, 0.8333, 0.4175], ["Ga", 0.5, 0.3333, 0.4175], ["Ga", 0.6667, 0.6667, 0.4175], ["Ga", 0.8333, 1.0, 0.4175], ["Ga", 0.6667, 0.1667, 0.4175], ["Ga", 0.8333, 0.5, 0.4175], ["Ga", 0.0, 0.8333, 0.4175], ["Ga", 1.0, 0.3333, 0.4175], ["N", 0.0, 0.5, 0.4043], ["N", 0.1667, 0.8333, 0.4043], ["N", 0.0, 0.0, 0.4043], ["N", 0.1667, 0.3333, 0.4043], ["N", 0.3333, 0.6667, 0.4043], ["N", 0.3333, 0.1667, 0.4043], ["N", 0.5, 0.5, 0.4043], ["N", 0.6667, 0.8333, 0.4043], ["N", 0.5, 0.0, 0.4043], ["N", 0.6667, 0.3333, 0.4043], ["N", 0.8333, 0.6667, 0.4043], ["N", 0.8333, 0.1667, 0.4043], ["Ga", 0.0, 0.5, 0.364], ["Ga", 0.1667, 0.8333, 0.364], ["Ga", 0.0, 0.0, 0.364], ["Ga", 0.1667, 0.3333, 0.364], ["Ga", 0.3333, 0.6667, 0.364], ["Ga", 0.3333, 0.1667, 0.364], ["Ga", 0.5, 0.5, 0.364], ["Ga", 0.6667, 0.8333, 0.364], ["Ga", 0.5, 0.0, 0.364], ["Ga", 0.6667, 0.3333, 0.364], ["Ga", 0.8333, 0.6667, 0.364], ["Ga", 0.8333, 0.1667, 0.364], ["N", 0.1667, 0.6667, 0.3508], ["N", 0.3333, 1.0, 0.3508], ["N", 0.1667, 0.1667, 0.3508], ["N", 0.3333, 0.5, 0.3508], ["N", 0.5, 0.8333, 0.3508], ["N", 0.5, 0.3333, 0.3508], ["N", 0.6667, 0.6667, 0.3508], ["N", 0.8333, 1.0, 0.3508], ["N", 0.6667, 0.1667, 0.3508], ["N", 0.8333, 0.5, 0.3508], ["N", 0.0, 0.8333, 0.3508], ["N", 1.0, 0.3333, 0.3508], ["H", 0.3333, 1.0, 0.3298], ["H", 0.1667, 0.1667, 0.3298], ["H", 0.3333, 0.5, 0.3298], ["H", 0.5, 0.8333, 0.3298], ["H", 0.6667, 0.6667, 0.3298], ["H", 0.6667, 0.1667, 0.3298], ["H", 0.8333, 0.5, 0.3298], ["H", 0.0, 0.8333, 0.3298], ["H", 1.0, 0.3333, 0.3298], ["Ga", 0.0009, 0.4997, 0.9982], ["Ga", 0.16, 0.8318, 0.9999], ["Ga", 0.9951, 0.9944, 0.9993], ["Ga", 0.1604, 0.3262, 1.0], ["Ga", 0.3289, 0.6591, 0.9987], ["Ga", 0.3288, 0.1651, 0.0006], ["Ga", 0.502, 0.5041, 0.9999], ["Ga", 0.6635, 0.8377, 0.9981], ["Ga", 0.4905, 0.9952, 1.0], ["Ga", 0.6638, 0.3314, 0.0009], ["Ga", 0.8305, 0.6643, 0.0111], ["Ga", 0.8233, 0.1661, 0.9993], ["N", 0.1643, 0.6661, 0.0124], ["N", 0.3266, 0.9975, 0.0135], ["N", 0.1601, 0.1604, 0.0134], ["N", 0.3303, 0.4932, 0.0133], ["N", 0.4951, 0.8289, 0.0127], ["N", 0.4973, 0.3342, 0.0127], ["N", 0.6662, 0.6729, 0.0141], ["N", 0.8306, 0.0011, 0.0118], ["N", 0.6577, 0.1625, 0.0138], ["N", 0.8345, 0.4981, 0.0141], ["N", 0.9969, 0.8327, 0.015], ["N", 0.9932, 0.3308, 0.0126], ["Ga", 0.1667, 0.6665, 0.0528], ["Ga", 0.3331, 0.9999, 0.0535], ["Ga", 0.1661, 0.1663, 0.0534], ["Ga", 0.3325, 0.499, 0.0533], ["Ga", 0.4991, 0.8326, 0.053], ["Ga", 0.4993, 0.3334, 0.0532], ["Ga", 0.6634, 0.6678, 0.0548], ["Ga", 0.833, 0.0003, 0.0527], ["Ga", 0.6656, 0.1654, 0.0536], ["Ga", 0.8342, 0.4967, 0.0548], ["Ga", 0.0031, 0.8367, 0.0551], ["Ga", 0.9991, 0.3328, 0.053], ["N", 0.0, 0.5, 0.0667], ["N", 0.1667, 0.8333, 0.0667], ["N", 0.0, 0.0, 0.0667], ["N", 0.1667, 0.3333, 0.0667], ["N", 0.3333, 0.6667, 0.0667], ["N", 0.3333, 0.1667, 0.0667], ["N", 0.5, 0.5, 0.0667], ["N", 0.6667, 0.8333, 0.0667], ["N", 0.5, 0.0, 0.0667], ["N", 0.6667, 0.3333, 0.0667], ["N", 0.8333, 0.6667, 0.0667], ["N", 0.8333, 0.1667, 0.0667], ["Ga", 0.0, 0.5, 0.107], ["Ga", 0.1667, 0.8333, 0.107], ["Ga", 0.0, 0.0, 0.107], ["Ga", 0.1667, 0.3333, 0.107], ["Ga", 0.3333, 0.6667, 0.107], ["Ga", 0.3333, 0.1667, 0.107], ["Ga", 0.5, 0.5, 0.107], ["Ga", 0.6667, 0.8333, 0.107], ["Ga", 0.5, 0.0, 0.107], ["Ga", 0.6667, 0.3333, 0.107], ["Ga", 0.8333, 0.6667, 0.107], ["Ga", 0.8333, 0.1667, 0.107], ["N", 0.1667, 0.6667, 0.1202], ["N", 0.3333, 1.0, 0.1202], ["N", 0.1667, 0.1667, 0.1202], ["N", 0.3333, 0.5, 0.1202], ["N", 0.5, 0.8333, 0.1202], ["N", 0.5, 0.3333, 0.1202], ["N", 0.6667, 0.6667, 0.1202], ["N", 0.8333, 1.0, 0.1202], ["N", 0.6667, 0.1667, 0.1202], ["N", 0.8333, 0.5, 0.1202], ["N", 0.0, 0.8333, 0.1202], ["N", 1.0, 0.3333, 0.1202], ["Ga", 0.1667, 0.6667, 0.1605], ["Ga", 0.3333, 1.0, 0.1605], ["Ga", 0.1667, 0.1667, 0.1605], ["Ga", 0.3333, 0.5, 0.1605], ["Ga", 0.5, 0.8333, 0.1605], ["Ga", 0.5, 0.3333, 0.1605], ["Ga", 0.6667, 0.6667, 0.1605], ["Ga", 0.8333, 1.0, 0.1605], ["Ga", 0.6667, 0.1667, 0.1605], ["Ga", 0.8333, 0.5, 0.1605], ["Ga", 0.0, 0.8333, 0.1605], ["Ga", 1.0, 0.3333, 0.1605], ["N", 0.0, 0.5, 0.1737], ["N", 0.1667, 0.8333, 0.1737], ["N", 0.0, 0.0, 0.1737], ["N", 0.1667, 0.3333, 0.1737], ["N", 0.3333, 0.6667, 0.1737], ["N", 0.3333, 0.1667, 0.1737], ["N", 0.5, 0.5, 0.1737], ["N", 0.6667, 0.8333, 0.1737], ["N", 0.5, 0.0, 0.1737], ["N", 0.6667, 0.3333, 0.1737], ["N", 0.8333, 0.6667, 0.1737], ["N", 0.8333, 0.1667, 0.1737], ["Ga", 0.0, 0.5, 0.214], ["Ga", 0.1667, 0.8333, 0.214], ["Ga", 0.0, 0.0, 0.214], ["Ga", 0.1667, 0.3333, 0.214], ["Ga", 0.3333, 0.6667, 0.214], ["Ga", 0.3333, 0.1667, 0.214], ["Ga", 0.5, 0.5, 0.214], ["Ga", 0.6667, 0.8333, 0.214], ["Ga", 0.5, 0.0, 0.214], ["Ga", 0.6667, 0.3333, 0.214], ["Ga", 0.8333, 0.6667, 0.214], ["Ga", 0.8333, 0.1667, 0.214], ["N", 0.1667, 0.6667, 0.2272], ["N", 0.3333, 1.0, 0.2272], ["N", 0.1667, 0.1667, 0.2272], ["N", 0.3333, 0.5, 0.2272], ["N", 0.5, 0.8333, 0.2272], ["N", 0.5, 0.3333, 0.2272], ["N", 0.6667, 0.6667, 0.2272], ["N", 0.8333, 1.0, 0.2272], ["N", 0.6667, 0.1667, 0.2272], ["N", 0.8333, 0.5, 0.2272], ["N", 0.0, 0.8333, 0.2272], ["N", 1.0, 0.3333, 0.2272], ["H", 0.3333, 1.0, 0.2482], ["H", 0.1667, 0.1667, 0.2482], ["H", 0.3333, 0.5, 0.2482], ["H", 0.5, 0.8333, 0.2482], ["H", 0.6667, 0.6667, 0.2482], ["H", 0.6667, 0.1667, 0.2482], ["H", 0.8333, 0.5, 0.2482], ["H", 0.0, 0.8333, 0.2482], ["H", 1.0, 0.3333, 0.2482], ["O", 0.0032, 0.4939, 0.6135], ["Sr", 0.2885, 0.7804, 0.8715], ["Hf", 0.476, 0.6611, 0.6413], ["O", 0.5161, 0.0714, 0.7119], ["Sr", 0.8097, 0.6968, 0.9437], ["O", 0.7472, 0.0343, 0.8986], ["N", 0.7906, 0.5065, 0.9146], ["Hf", 0.9677, 0.8041, 0.8367], ["O", 0.6762, 0.3491, 0.6157], ["O", 0.2735, 0.9666, 0.9111], ["Sr", 0.6647, 0.8153, 0.8688], ["O", 0.3054, 0.6463, 0.6187], ["O", 0.6423, 0.1858, 0.9169], ["O", 0.2233, 0.8085, 0.6714], ["Sr", 0.6511, 0.1648, 0.7612], ["O", 0.2606, 0.2833, 0.7144], ["O", 0.8954, 0.2996, 0.7812], ["N", 0.3575, 0.459, 0.6631], ["O", 0.9719, 0.3279, 0.9166], ["Hf", 0.9934, 0.4248, 0.7495], ["Hf", 0.1814, 0.3774, 0.6881], ["O", 0.9287, 0.5731, 0.6566], ["N", 0.211, 0.0078, 0.7328], ["O", 0.6798, 0.3323, 0.8648], ["Sr", 0.394, 0.5084, 0.7415], ["O", 0.6537, 0.9678, 0.7881], ["Hf", 0.6817, 0.5023, 0.8815], ["O", 0.4676, 0.3891, 0.882], ["O", 0.3439, 0.4528, 0.9238], ["Sr", 0.8138, 0.9941, 0.6454], ["O", 0.1531, 0.8885, 0.8529], ["Sr", 0.1466, 0.996, 0.6459], ["O", 0.2079, 0.3407, 0.8575], ["O", 0.4558, 0.7448, 0.7279], ["Hf", 0.8289, 0.3694, 0.6382], ["O", 0.7775, 0.151, 0.9617], ["Hf", 0.3443, 0.4868, 0.8813], ["O", 0.6222, 0.6479, 0.9065], ["O", 0.6664, 0.6806, 0.7259], ["Sr", 0.8933, 0.0995, 0.8025], ["N", 0.337, 0.213, 0.6195], ["O", 0.1271, 0.8339, 0.9627], ["O", 0.9996, 0.6262, 0.8248], ["Hf", 0.8049, 0.6663, 0.6539], ["O", 0.1257, 0.295, 0.9628], ["Hf", 0.1403, 0.003, 0.772], ["O", 0.488, 0.5102, 0.7883], ["O", 0.7132, 0.1915, 0.6616], ["Sr", 0.7352, 0.4989, 0.7186], ["O", 0.4167, 0.6441, 0.8544], ["Sr", 0.4961, 0.3425, 0.9353], ["Sr", 0.2893, 0.8239, 0.7198], ["Hf", 0.8221, 0.366, 0.935], ["O", 0.1531, 0.4555, 0.7249], ["O", 0.6594, 0.4619, 0.6671], ["O", 0.6164, 0.8295, 0.6159], ["Sr", 0.938, 0.1094, 0.9367], ["O", 0.9087, 0.9494, 0.8426], ["O", 0.519, 0.5265, 0.6173], ["Hf", 0.1361, 0.6548, 0.6443], ["O", 0.0043, 0.4912, 0.9596], ["O", 0.9827, 0.9563, 0.9617], ["Hf", 0.6029, 0.787, 0.7011], ["O", 0.3909, 0.1833, 0.6746], ["O", 0.4664, 0.9736, 0.9623], ["O", 0.7828, 0.6587, 0.855], ["O", 0.6506, 0.7112, 0.6654], ["N", 0.5144, 0.318, 0.7447], ["Hf", 0.1614, 0.4532, 0.9377], ["Hf", 0.1736, 0.013, 0.9395], ["O", 0.5744, 0.238, 0.8017], ["Sr", 0.4666, 0.9811, 0.8103], ["O", 0.0074, 0.0527, 0.6156], ["O", 0.9877, 0.8208, 0.7952], ["O", 0.5618, 0.5525, 0.9635], ["Sr", 0.9863, 0.1624, 0.873], ["O", 0.8385, 0.7112, 0.6154], ["Hf", 0.37, 0.1832, 0.7167], ["O", 0.2482, 0.8763, 0.7822], ["Hf", 0.461, 0.3579, 0.648], ["O", 0.9602, 0.0003, 0.7618], ["Hf", 0.0844, 0.6875, 0.7878], ["N", 0.8222, 0.3142, 0.7242], ["O", 0.4894, 0.8215, 0.9164], ["Hf", 0.6725, 0.1499, 0.875], ["N", 0.3179, 0.6192, 0.9611], ["Sr", 0.2872, 0.1195, 0.8716], ["O", 0.0453, 0.1935, 0.6723], ["O", 0.658, 0.8446, 0.9588], ["Hf", 0.4616, 0.3158, 0.7844], ["Hf", 0.616, 0.005, 0.9363], ["O", 0.8162, 0.1879, 0.8463], ["O", 0.1126, 0.0949, 0.9088], ["Hf", 0.7124, 0.1496, 0.7004], ["Sr", 0.714, 0.7936, 0.7707], ["O", 0.318, 0.161, 0.9624], ["O", 0.1809, 0.8255, 0.6172], ["N", 0.2566, 0.1882, 0.7918], ["O", 0.931, 0.8483, 0.672], ["Sr", 0.8126, 0.3815, 0.8221], ["O", 0.753, 0.99, 0.7033], ["O", 0.1071, 0.475, 0.6627], ["O", 0.6893, 0.3609, 0.9644], ["O", 0.9649, 0.5913, 0.7541], ["Sr", 0.2838, 0.4736, 0.8135], ["Sr", 0.4445, 0.9998, 0.6549], ["Sr", 0.1239, 0.3135, 0.6265], ["O", 0.8565, 0.2149, 0.617], ["O", 0.4867, 0.8089, 0.6691], ["O", 0.1626, 0.5591, 0.7825], ["Sr", 0.0003, 0.0225, 0.7112], ["Hf", 0.4934, 0.6595, 0.9384], ["O", 0.4979, 0.0009, 0.8595], ["Sr", 0.2629, 0.7761, 0.9363], ["O", 0.2258, 0.5727, 0.9007]]}, "structure_after_r2scan": {"lattice_angstrom": [[9.567, 5.524, 0.0], [-9.567, 5.524, 0.0], [0.0, 0.0, 48.538]], "sites_fractional": [["Ga", 0.9996, 0.5017, 0.5778], ["Ga", 0.1675, 0.8317, 0.5804], ["Ga", 1.0, 0.0024, 0.5793], ["Ga", 0.1709, 0.3353, 0.5659], ["Ga", 0.329, 0.6658, 0.5806], ["Ga", 0.3349, 0.1776, 0.5819], ["Ga", 0.5077, 0.5022, 0.5793], ["Ga", 0.6625, 0.8325, 0.5804], ["Ga", 0.4987, 0.0013, 0.5709], ["Ga", 0.6645, 0.3344, 0.5778], ["Ga", 0.8358, 0.6714, 0.5788], ["Ga", 0.836, 0.1697, 0.5804], ["N", 0.1674, 0.6665, 0.565], ["N", 0.332, 0.0048, 0.566], ["N", 0.167, 0.1657, 0.5632], ["N", 0.3398, 0.5056, 0.5651], ["N", 0.4945, 0.8307, 0.5651], ["N", 0.5014, 0.3362, 0.5644], ["N", 0.6691, 0.6714, 0.5651], ["N", 0.8295, 0.0004, 0.5661], ["N", 0.6691, 0.1681, 0.5648], ["N", 0.8329, 0.5015, 0.565], ["N", 0.0047, 0.8374, 0.5655], ["N", 0.001, 0.3351, 0.5639], ["Ga", 0.1671, 0.6672, 0.5252], ["Ga", 0.3306, 0.0005, 0.525], ["Ga", 0.1666, 0.1622, 0.5236], ["Ga", 0.3389, 0.5052, 0.524], ["Ga", 0.4998, 0.8313, 0.5245], ["Ga", 0.4998, 0.3336, 0.525], ["Ga", 0.6679, 0.6678, 0.5253], ["Ga", 0.8326, 0.9997, 0.5259], ["Ga", 0.6688, 0.1686, 0.5242], ["Ga", 0.8329, 0.501, 0.525], ["Ga", 0.0006, 0.8336, 0.5255], ["Ga", 0.9965, 0.3335, 0.5236], ["N", 0.0, 0.5, 0.5114], ["N", 0.1667, 0.8333, 0.5114], ["N", 0.0, 0.0, 0.5114], ["N", 0.1667, 0.3333, 0.5114], ["N", 0.3333, 0.6667, 0.5114], ["N", 0.3333, 0.1667, 0.5114], ["N", 0.5, 0.5, 0.5114], ["N", 0.6667, 0.8333, 0.5114], ["N", 0.5, 0.0, 0.5114], ["N", 0.6667, 0.3333, 0.5114], ["N", 0.8333, 0.6667, 0.5114], ["N", 0.8333, 0.1667, 0.5114], ["Ga", 0.0, 0.5, 0.471], ["Ga", 0.1667, 0.8333, 0.471], ["Ga", 0.0, 0.0, 0.471], ["Ga", 0.1667, 0.3333, 0.471], ["Ga", 0.3333, 0.6667, 0.471], ["Ga", 0.3333, 0.1667, 0.471], ["Ga", 0.5, 0.5, 0.471], ["Ga", 0.6667, 0.8333, 0.471], ["Ga", 0.5, 0.0, 0.471], ["Ga", 0.6667, 0.3333, 0.471], ["Ga", 0.8333, 0.6667, 0.471], ["Ga", 0.8333, 0.1667, 0.471], ["N", 0.1667, 0.6667, 0.4578], ["N", 0.3333, 1.0, 0.4578], ["N", 0.1667, 0.1667, 0.4578], ["N", 0.3333, 0.5, 0.4578], ["N", 0.5, 0.8333, 0.4578], ["N", 0.5, 0.3333, 0.4578], ["N", 0.6667, 0.6667, 0.4578], ["N", 0.8333, 1.0, 0.4578], ["N", 0.6667, 0.1667, 0.4578], ["N", 0.8333, 0.5, 0.4578], ["N", 0.0, 0.8333, 0.4578], ["N", 1.0, 0.3333, 0.4578], ["Ga", 0.1667, 0.6667, 0.4175], ["Ga", 0.3333, 1.0, 0.4175], ["Ga", 0.1667, 0.1667, 0.4175], ["Ga", 0.3333, 0.5, 0.4175], ["Ga", 0.5, 0.8333, 0.4175], ["Ga", 0.5, 0.3333, 0.4175], ["Ga", 0.6667, 0.6667, 0.4175], ["Ga", 0.8333, 1.0, 0.4175], ["Ga", 0.6667, 0.1667, 0.4175], ["Ga", 0.8333, 0.5, 0.4175], ["Ga", 0.0, 0.8333, 0.4175], ["Ga", 1.0, 0.3333, 0.4175], ["N", 0.0, 0.5, 0.4043], ["N", 0.1667, 0.8333, 0.4043], ["N", 0.0, 0.0, 0.4043], ["N", 0.1667, 0.3333, 0.4043], ["N", 0.3333, 0.6667, 0.4043], ["N", 0.3333, 0.1667, 0.4043], ["N", 0.5, 0.5, 0.4043], ["N", 0.6667, 0.8333, 0.4043], ["N", 0.5, 0.0, 0.4043], ["N", 0.6667, 0.3333, 0.4043], ["N", 0.8333, 0.6667, 0.4043], ["N", 0.8333, 0.1667, 0.4043], ["Ga", 0.0, 0.5, 0.364], ["Ga", 0.1667, 0.8333, 0.364], ["Ga", 0.0, 0.0, 0.364], ["Ga", 0.1667, 0.3333, 0.364], ["Ga", 0.3333, 0.6667, 0.364], ["Ga", 0.3333, 0.1667, 0.364], ["Ga", 0.5, 0.5, 0.364], ["Ga", 0.6667, 0.8333, 0.364], ["Ga", 0.5, 0.0, 0.364], ["Ga", 0.6667, 0.3333, 0.364], ["Ga", 0.8333, 0.6667, 0.364], ["Ga", 0.8333, 0.1667, 0.364], ["N", 0.1667, 0.6667, 0.3508], ["N", 0.3333, 1.0, 0.3508], ["N", 0.1667, 0.1667, 0.3508], ["N", 0.3333, 0.5, 0.3508], ["N", 0.5, 0.8333, 0.3508], ["N", 0.5, 0.3333, 0.3508], ["N", 0.6667, 0.6667, 0.3508], ["N", 0.8333, 1.0, 0.3508], ["N", 0.6667, 0.1667, 0.3508], ["N", 0.8333, 0.5, 0.3508], ["N", 0.0, 0.8333, 0.3508], ["N", 1.0, 0.3333, 0.3508], ["H", 0.3333, 1.0, 0.3298], ["H", 0.1667, 0.1667, 0.3298], ["H", 0.3333, 0.5, 0.3298], ["H", 0.5, 0.8333, 0.3298], ["H", 0.6667, 0.6667, 0.3298], ["H", 0.6667, 0.1667, 0.3298], ["H", 0.8333, 0.5, 0.3298], ["H", 0.0, 0.8333, 0.3298], ["H", 1.0, 0.3333, 0.3298], ["Ga", 0.0041, 0.4992, 0.998], ["Ga", 0.1652, 0.8307, 0.9984], ["Ga", 0.9983, 0.9948, 0.9998], ["Ga", 0.1642, 0.3281, 0.9998], ["Ga", 0.3326, 0.6614, 0.9969], ["Ga", 0.3316, 0.1671, 0.0017], ["Ga", 0.5055, 0.5034, 0.9993], ["Ga", 0.6669, 0.8367, 0.9983], ["Ga", 0.4949, 0.9953, 0.9995], ["Ga", 0.6668, 0.3307, 0.0005], ["Ga", 0.8332, 0.6644, 0.0102], ["Ga", 0.8278, 0.166, 0.9996], ["N", 0.1677, 0.666, 0.012], ["N", 0.33, 0.9975, 0.013], ["N", 0.1621, 0.1619, 0.0139], ["N", 0.3345, 0.4955, 0.0126], ["N", 0.4985, 0.829, 0.0125], ["N", 0.5018, 0.3354, 0.0131], ["N", 0.6687, 0.672, 0.0141], ["N", 0.8332, 0.0002, 0.0124], ["N", 0.6612, 0.1624, 0.0137], ["N", 0.837, 0.4982, 0.0137], ["N", 0.0018, 0.8315, 0.0144], ["N", 0.9969, 0.3316, 0.0129], ["Ga", 0.1673, 0.6666, 0.0524], ["Ga", 0.3333, 0.9994, 0.0531], ["Ga", 0.166, 0.1667, 0.0535], ["Ga", 0.333, 0.4996, 0.0526], ["Ga", 0.4991, 0.8323, 0.0526], ["Ga", 0.5002, 0.3339, 0.0533], ["Ga", 0.6639, 0.6678, 0.0545], ["Ga", 0.8331, 0.0001, 0.0528], ["Ga", 0.6656, 0.1652, 0.0534], ["Ga", 0.8345, 0.4968, 0.0543], ["Ga", 0.0036, 0.8363, 0.0546], ["Ga", 0.9995, 0.3329, 0.0529], ["N", 0.0, 0.5, 0.0667], ["N", 0.1667, 0.8333, 0.0667], ["N", 0.0, 0.0, 0.0667], ["N", 0.1667, 0.3333, 0.0667], ["N", 0.3333, 0.6667, 0.0667], ["N", 0.3333, 0.1667, 0.0667], ["N", 0.5, 0.5, 0.0667], ["N", 0.6667, 0.8333, 0.0667], ["N", 0.5, 0.0, 0.0667], ["N", 0.6667, 0.3333, 0.0667], ["N", 0.8333, 0.6667, 0.0667], ["N", 0.8333, 0.1667, 0.0667], ["Ga", 0.0, 0.5, 0.107], ["Ga", 0.1667, 0.8333, 0.107], ["Ga", 0.0, 0.0, 0.107], ["Ga", 0.1667, 0.3333, 0.107], ["Ga", 0.3333, 0.6667, 0.107], ["Ga", 0.3333, 0.1667, 0.107], ["Ga", 0.5, 0.5, 0.107], ["Ga", 0.6667, 0.8333, 0.107], ["Ga", 0.5, 0.0, 0.107], ["Ga", 0.6667, 0.3333, 0.107], ["Ga", 0.8333, 0.6667, 0.107], ["Ga", 0.8333, 0.1667, 0.107], ["N", 0.1667, 0.6667, 0.1202], ["N", 0.3333, 1.0, 0.1202], ["N", 0.1667, 0.1667, 0.1202], ["N", 0.3333, 0.5, 0.1202], ["N", 0.5, 0.8333, 0.1202], ["N", 0.5, 0.3333, 0.1202], ["N", 0.6667, 0.6667, 0.1202], ["N", 0.8333, 1.0, 0.1202], ["N", 0.6667, 0.1667, 0.1202], ["N", 0.8333, 0.5, 0.1202], ["N", 0.0, 0.8333, 0.1202], ["N", 1.0, 0.3333, 0.1202], ["Ga", 0.1667, 0.6667, 0.1605], ["Ga", 0.3333, 1.0, 0.1605], ["Ga", 0.1667, 0.1667, 0.1605], ["Ga", 0.3333, 0.5, 0.1605], ["Ga", 0.5, 0.8333, 0.1605], ["Ga", 0.5, 0.3333, 0.1605], ["Ga", 0.6667, 0.6667, 0.1605], ["Ga", 0.8333, 1.0, 0.1605], ["Ga", 0.6667, 0.1667, 0.1605], ["Ga", 0.8333, 0.5, 0.1605], ["Ga", 0.0, 0.8333, 0.1605], ["Ga", 1.0, 0.3333, 0.1605], ["N", 0.0, 0.5, 0.1737], ["N", 0.1667, 0.8333, 0.1737], ["N", 0.0, 0.0, 0.1737], ["N", 0.1667, 0.3333, 0.1737], ["N", 0.3333, 0.6667, 0.1737], ["N", 0.3333, 0.1667, 0.1737], ["N", 0.5, 0.5, 0.1737], ["N", 0.6667, 0.8333, 0.1737], ["N", 0.5, 0.0, 0.1737], ["N", 0.6667, 0.3333, 0.1737], ["N", 0.8333, 0.6667, 0.1737], ["N", 0.8333, 0.1667, 0.1737], ["Ga", 0.0, 0.5, 0.214], ["Ga", 0.1667, 0.8333, 0.214], ["Ga", 0.0, 0.0, 0.214], ["Ga", 0.1667, 0.3333, 0.214], ["Ga", 0.3333, 0.6667, 0.214], ["Ga", 0.3333, 0.1667, 0.214], ["Ga", 0.5, 0.5, 0.214], ["Ga", 0.6667, 0.8333, 0.214], ["Ga", 0.5, 0.0, 0.214], ["Ga", 0.6667, 0.3333, 0.214], ["Ga", 0.8333, 0.6667, 0.214], ["Ga", 0.8333, 0.1667, 0.214], ["N", 0.1667, 0.6667, 0.2272], ["N", 0.3333, 1.0, 0.2272], ["N", 0.1667, 0.1667, 0.2272], ["N", 0.3333, 0.5, 0.2272], ["N", 0.5, 0.8333, 0.2272], ["N", 0.5, 0.3333, 0.2272], ["N", 0.6667, 0.6667, 0.2272], ["N", 0.8333, 1.0, 0.2272], ["N", 0.6667, 0.1667, 0.2272], ["N", 0.8333, 0.5, 0.2272], ["N", 0.0, 0.8333, 0.2272], ["N", 1.0, 0.3333, 0.2272], ["H", 0.3333, 1.0, 0.2482], ["H", 0.1667, 0.1667, 0.2482], ["H", 0.3333, 0.5, 0.2482], ["H", 0.5, 0.8333, 0.2482], ["H", 0.6667, 0.6667, 0.2482], ["H", 0.6667, 0.1667, 0.2482], ["H", 0.8333, 0.5, 0.2482], ["H", 0.0, 0.8333, 0.2482], ["H", 1.0, 0.3333, 0.2482], ["O", 0.9969, 0.4917, 0.6152], ["Sr", 0.2644, 0.7241, 0.8603], ["Hf", 0.4838, 0.6457, 0.6425], ["O", 0.5469, 0.064, 0.7113], ["Sr", 0.8181, 0.6992, 0.9409], ["O", 0.7669, 0.0311, 0.8993], ["N", 0.7975, 0.5018, 0.9139], ["Hf", 0.9851, 0.7916, 0.8375], ["O", 0.6581, 0.3216, 0.6154], ["O", 0.3262, 0.0231, 0.9156], ["Sr", 0.6556, 0.8125, 0.8698], ["O", 0.3165, 0.6384, 0.6188], ["O", 0.6579, 0.1798, 0.9166], ["O", 0.2472, 0.8032, 0.6714], ["Sr", 0.6857, 0.1561, 0.7615], ["O", 0.2781, 0.2578, 0.7116], ["O", 0.929, 0.2878, 0.7822], ["N", 0.3828, 0.4486, 0.6642], ["O", 0.9818, 0.3315, 0.916], ["Hf", 0.0292, 0.4161, 0.751], ["Hf", 0.2017, 0.3654, 0.6881], ["O", 0.9494, 0.5708, 0.661], ["N", 0.2439, 0.9933, 0.7329], ["O", 0.6892, 0.3163, 0.8641], ["Sr", 0.4267, 0.483, 0.737], ["O", 0.6734, 0.9581, 0.7879], ["Hf", 0.6912, 0.4862, 0.8798], ["O", 0.4769, 0.3773, 0.8825], ["O", 0.3483, 0.4488, 0.9238], ["Sr", 0.8301, 0.9881, 0.6458], ["O", 0.1575, 0.8727, 0.8585], ["Sr", 0.1681, 0.9946, 0.6459], ["O", 0.2191, 0.3229, 0.8579], ["O", 0.5045, 0.7385, 0.7315], ["Hf", 0.8183, 0.3692, 0.6399], ["O", 0.7907, 0.1494, 0.9621], ["Hf", 0.3546, 0.4737, 0.881], ["O", 0.6266, 0.6428, 0.9051], ["O", 0.7017, 0.6655, 0.7231], ["Sr", 0.9139, 0.0764, 0.8014], ["N", 0.3318, 0.2146, 0.6184], ["O", 0.1466, 0.8362, 0.9606], ["O", 0.0573, 0.6221, 0.8272], ["Hf", 0.8284, 0.665, 0.6546], ["O", 0.1346, 0.3051, 0.9628], ["Hf", 0.175, 0.9925, 0.7723], ["O", 0.5145, 0.5032, 0.7851], ["O", 0.7357, 0.1911, 0.6628], ["Sr", 0.779, 0.4915, 0.7191], ["O", 0.425, 0.62, 0.8518], ["Sr", 0.5012, 0.3299, 0.9345], ["Sr", 0.3269, 0.8087, 0.7195], ["Hf", 0.8294, 0.3625, 0.9348], ["O", 0.187, 0.4468, 0.7251], ["O", 0.6899, 0.4434, 0.6623], ["O", 0.6231, 0.8258, 0.617], ["Sr", 0.9553, 0.116, 0.9366], ["O", 0.9207, 0.9306, 0.8421], ["O", 0.5278, 0.5202, 0.6167], ["Hf", 0.1492, 0.6472, 0.6454], ["O", 0.0067, 0.4887, 0.9598], ["O", 0.9912, 0.9576, 0.9627], ["Hf", 0.6356, 0.776, 0.701], ["O", 0.4159, 0.1695, 0.6719], ["O", 0.4804, 0.9745, 0.962], ["O", 0.8042, 0.6297, 0.8519], ["O", 0.6667, 0.696, 0.6641], ["N", 0.5403, 0.3096, 0.7422], ["Hf", 0.1689, 0.4595, 0.9367], ["Hf", 0.1876, 0.0201, 0.9411], ["O", 0.6171, 0.2428, 0.8001], ["Sr", 0.4992, 0.989, 0.8113], ["O", 0.0138, 0.0393, 0.6155], ["O", 0.0251, 0.8089, 0.7967], ["O", 0.5678, 0.5486, 0.9631], ["Sr", 0.9949, 0.1389, 0.8719], ["O", 0.8505, 0.6893, 0.6157], ["Hf", 0.3978, 0.1655, 0.715], ["O", 0.2842, 0.8662, 0.7839], ["Hf", 0.4766, 0.3439, 0.6458], ["O", 0.9983, 0.9933, 0.7626], ["Hf", 0.1186, 0.6797, 0.7885], ["N", 0.858, 0.3036, 0.7246], ["O", 0.5117, 0.8221, 0.9158], ["Hf", 0.6854, 0.1359, 0.8753], ["N", 0.3243, 0.6315, 0.959], ["Sr", 0.2989, 0.1123, 0.8731], ["O", 0.0579, 0.1863, 0.6717], ["O", 0.6646, 0.839, 0.9593], ["Hf", 0.4978, 0.3117, 0.7826], ["Hf", 0.6312, 0.0021, 0.937], ["O", 0.8267, 0.1718, 0.8464], ["O", 0.1114, 0.0758, 0.9088], ["Hf", 0.7449, 0.1418, 0.7006], ["Sr", 0.6866, 0.7619, 0.7695], ["O", 0.3192, 0.1746, 0.9643], ["O", 0.191, 0.8191, 0.6172], ["N", 0.2959, 0.1807, 0.7913], ["O", 0.9511, 0.85, 0.6711], ["Sr", 0.8461, 0.3768, 0.8237], ["O", 0.7812, 0.9793, 0.7028], ["O", 0.145, 0.4798, 0.6631], ["O", 0.6924, 0.3524, 0.9639], ["O", 0.993, 0.5774, 0.7552], ["Sr", 0.3021, 0.4435, 0.8115], ["Sr", 0.4716, 0.9859, 0.6554], ["Sr", 0.1254, 0.2992, 0.627], ["O", 0.8578, 0.2092, 0.617], ["O", 0.501, 0.7898, 0.6724], ["O", 0.192, 0.547, 0.7819], ["Sr", 0.0305, 0.0144, 0.7124], ["Hf", 0.5005, 0.6554, 0.9377], ["O", 0.518, 0.9734, 0.8602], ["Sr", 0.2887, 0.7966, 0.9292], ["O", 0.2403, 0.5725, 0.8984]]}, "definitions": "The barrier for holes is the channel's valence edge less the insulator's, and that for electrons is the insulator's conduction edge less the channel's. By our own rule, the glass's valence edge passes over one filled level for every 20 anions, which in oxides usually puts it 0.2 to 0.7 eV under the highest, and with nitrogen can put it further. Its conduction edge passes over up to as many empty levels that are spread over fewer than ten atoms.", "run_times": ["r²SCAN and HSE06 on the channel's crystal (4 atoms): 11 s on 16 vCPUs (Intel Xeon).", "melt, quench and vibrations of the glass with PET-MAD, 6 runs (102 atoms): 2,044 to 2,172 s each on 4 vCPUs (AMD EPYC).", "r²SCAN relaxation of the glass in the DFT code, 6 runs (102 atoms): 205 to 390 s each on 16 vCPUs (AMD EPYC, Intel Xeon).", "levels of the glass in the DFT code, once with HSE06 and twice with dielectric-dependent PBE0, 6 runs (102 atoms): 421 to 715 s each on 16 vCPUs (AMD EPYC).", "melt and quench of the insulator on the channel with PET-MAD, 10 runs (283 atoms): 630 to 1,562 s each on 16 vCPUs (AMD EPYC).", "r²SCAN relaxation of the stack in the DFT code, 10 runs (373 atoms): 557 to 1,647 s each on 16 vCPUs (Intel Xeon)."]}